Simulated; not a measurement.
{"formula": "BaH2", "space_group": "P6_3/mmc", "property": "Bader charges", "method": {"name": "r²SCAN, with Bader's analysis of the density", "program": "our DFT code", "known_error": "In our tests on over 100 crystals, our DFT code's and VASP's mean charges of an element differed by 0.01 e in the median, and by about 0.3 e at most, in perchlorates, where our DFT code's match a calculation with all the electrons."}, "notes": ["A Bader charge is not an oxidation state: in a salt it's usually smaller, and in an alloy it also counts how the atoms share the space.", "Our own script averages the atoms' charges, and gives any maximum of the density on a bond between two like atoms of a non-metal or metalloid to those atoms.", "The remaining notes are on the crystal's structure and ground state.", "The gap in r²SCAN is typically 20 to 30% too narrow, by our tests."], "values": {"mean_charges_e": {"Ba": 1.41, "H": -0.71}, "mean_basin_volumes_Å3": {"Ba": 26.4, "H": 12.4}}, "structure": {"cell": {"a": 4.439, "c": 5.995}, "sites": [["Ba", "2c", "1/3", "2/3", 0.25], ["H", "2a", 0, 0, 0], ["H", "2d", "1/3", "2/3", 0.75]], "relaxed_in": "r²SCAN", "starting_structure": "a calculated one from the Materials Cloud three-dimensional crystals database, as copied in the data set Massive Atomic Diversity"}, "ground_state": {"method": "r²SCAN", "program": "our DFT code", "energy_above_hull_meV_per_atom": 20, "magnetic_order": "none"}, "notes_on_the_results": {"notes": ["The remaining notes are on the crystal's structure and ground state.", "The crystal lies 20 meV per atom above another structure of this formula, a measured one (COD 8103886) in space group Pnma."]}, "run_times": {"this_property": ["Our DFT code, r²SCAN single point with Bader charges (6 atoms, 567 k-points): 5 s on 4 vCPUs (AMD EPYC)."]}}